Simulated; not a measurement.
{"formula": "EuPd2P2", "space_group": "I4/mmm", "property": "electric field gradients and quadrupole couplings", "method": {"name": "r²SCAN", "program": "dft", "known_error": "In our tests on 74 crystals, none a known magnet or with a U, 83 quadrupole couplings lay typically 10% from the measured ones, but small ones can be far off, and in four salts with nearly degenerate d orbitals Fe's Mössbauer splittings were mostly 1.6 to 3 times too large."}, "notes": ["The gradients are for atoms at rest. Vzz is the tensor's principal value of largest size. A coupling is the size of eQVzz/h, for the isotope's tabulated quadrupole moment Q (Stone, IAEA, INDC(NDS)-0833, 2021).", "Spin–orbit coupling is left out, which can move the gradients at and beside Eu. In our tests it moved some heavy elements' by next to nothing, and Bi's in Bi₂Se₃ by over half.", "We haven't compared a gradient at Eu with measurement, so the known error doesn't cover it.", "The gradients are those of the magnetic state, whose order, uneven filling of the orbitals or slight distortion can give a site a gradient or an asymmetry that the structure's symmetry forbids. Where it makes a site's atoms differ, the largest is given. An NQR line leaves out the hyperfine field of that order, which would split it.", "The remaining notes are on the crystal's structure and ground state.", "r²SCAN puts Eu's filled 4f levels too high, which narrows the gap of a compound of divalent Eu or closes it, and its volume can be 5% too small.", "r²SCAN can choose the wrong magnetic order in a metal."], "caution": "Some of these results are doubtful; see the notes after them.", "structure": {"cell": {"a": 4.176, "c": 9.816}, "sites": [["Eu", "2a", 0, 0, 0], ["Pd", "4d", 0, 0.5, 0.25], ["P", "4e", 0, 0, 0.3876]], "relaxed_in": "r²SCAN", "starting_structure": "a calculated one from the Materials Project"}, "values": {"sites": {"Eu": {"Vzz_1e21_V_per_m2": -2.24, "asymmetry": 0.19, "Vzz_axis": "along c", "isotope": "151Eu", "quadrupole_coupling_size_MHz": 48.8, "highest_NQR_line_MHz": 14.5}, "Pd": {"Vzz_1e21_V_per_m2": null}, "P": {"Vzz_1e21_V_per_m2": 5.25, "asymmetry": 0.01}}}, "ground_state": {"method": "r²SCAN", "program": "dft", "energy_above_hull_meV_per_atom": 0, "magnetic_order": "antiferromagnetic"}, "notes_on_the_results": {"notes": ["In 10²¹ V/m², Vzz comes out as +1.73 (asymmetry 0.06) at Pd. That isn't given as a value, since it's what is left of large parts that cancel, on which our codes have disagreed.", "At P, a coarser mesh of k-points may change the gradient by up to a quarter, or by 0.04 × 10²¹ V/m² where it is small.", "The remaining notes are on the crystal's structure and ground state.", "Learned potentials relaxed some other structures of this formula and put them higher, and DFT didn't calculate them, so one may still be lower."]}, "run_times": {"this_property": ["r²SCAN single point with electric field gradients, 2 runs (10 atoms, spin-polarised): 1.7 min (1,152 k-points) and 2.7 min (2,688 k-points) on 16 vCPUs (AMD EPYC)."]}}